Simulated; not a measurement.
{"series": "Core levels after a step on hydroxylated anatase TiO₂(001), with 4.7 terminal OH per nm²: first TiL₄ binds at O–H and loses L as HL; and in this step H₂O replaces the grafted group's L with OH, releasing HL", "what_changes": "the ligand L", "about": "These values are gathered from the members' own records, and the series may have further members that aren't given here. A pair of members is compared in the methods that have both. The methods disagree on it if two put it in opposite orders, each by more than any stated margin, and it's otherwise too close to tell if one is within that margin. Signs are counted likewise. A percentage is null where the mean size is within the margin. Agreement between methods doesn't show that they're right.", "quantities": [{"quantity": "Ti 2p3/2 binding energy from the clean face's vacuum level, in eV", "methods_and_checks": ["Plane-wave PAW DFT in VASP 6.6.1, as the difference of total energies with and without a core hole, corrected on a surface for the hole's periodic images. Each functional takes the same structure, which r²SCAN+rVV10 in our DFT code relaxed, mostly from a learned potential's proposal. Each element's binding energies are tied to one measured line, so the functionals' agreement on their size shows little, and it's their changes between members that test them. The runs have a frozen core, and on our test molecules r²SCAN's 2p shifts of Al, Si, P and S were on average 6 to 7% larger than all-electron PySCF's, by up to 0.6 eV, and some metals' were off by as large a share or more. A small shift whose initial- and final-state parts nearly cancel can be off by a larger one. A member with unlike atoms of an element gives the sort that its note names. Unless the quantity names an element, that atom can be of another element from one member to the next, as the one that binds comes first. Outside metals each face has its own zero, its vacuum level, so a change of binding energy between faces includes that of their potentials, and spectra wouldn't show it as it stands. Members can differ in their site and coverage, and their own records have the known errors."], "members": [{"member": "Br", "note": "2p3/2 of Ti in Br2HOTi, bonded to O and 2 Br, and to 2 O of the surface; its sort is unchecked against measurements", "r²SCAN": 462.88, "HSE06": 462.98, "PBEsol": 462.48}, {"member": "Cl", "note": "2p3/2 of Ti in Cl2HOTi, bonded to O and 2 Cl, and to 2 O of the surface; its own record has a doubt; its sort is unchecked against measurements", "r²SCAN": 463.34, "HSE06": 463.48, "PBEsol": 462.91}, {"member": "F", "note": "2p3/2 of Ti in F2HOTi, bonded to 2 F and O, and to 2 O of the surface; its own record has a doubt; its sort is unchecked against measurements. Its energy was slow to settle, probably as electrons drifted into a level that the hole pulls down, so every functional's value may include some or all of that transfer.", "HSE06": 464.13, "PBEsol": 463.4}, {"member": "I", "note": "2p3/2 of Ti in HI2OTi, bonded to O and 2 I, and to 2 O of the surface; its sort is unchecked against measurements", "r²SCAN": 462.67, "HSE06": 462.79, "PBEsol": 462.29}, {"member": "NMe₂", "note": "2p3/2 of Ti in C4H13N2OTi, bonded to 2 N and O, and to 2 O of the surface; its sort is unchecked against measurements", "r²SCAN": 461.74, "HSE06": 461.75, "PBEsol": 461.45}, {"member": "OEt", "note": "2p3/2 of Ti in C4H11O3Ti, bonded to 3 O, and to 2 O of the surface; its sort is unchecked against measurements", "r²SCAN": 462.83, "HSE06": 463.03, "PBEsol": 462.44}, {"member": "OMe", "note": "2p3/2 of Ti in C2H7O3Ti, bonded to 3 O, and to 2 O of the surface; its sort is unchecked against measurements", "r²SCAN": 463.09, "HSE06": 463.3, "PBEsol": 462.69}, {"member": "OiPr", "note": "2p3/2 of Ti in C6H15O3Ti, bonded to 3 O, and to 2 O of the surface; its own record has a doubt; its sort is unchecked against measurements", "r²SCAN": 463.03, "HSE06": 463.23, "PBEsol": 462.64}, {"member": "OtBu", "note": "2p3/2 of Ti in C8H19O3Ti, bonded to 3 O, and to 2 O of the surface; its sort is unchecked against measurements", "r²SCAN": 462.91, "HSE06": 463.12, "PBEsol": 462.53}]}, {"quantity": "O 1s binding energy from the clean face's vacuum level, in eV", "methods_and_checks": ["Plane-wave PAW DFT in VASP 6.6.1, as the difference of total energies with and without a core hole, corrected on a surface for the hole's periodic images. Each functional takes the same structure, which r²SCAN+rVV10 in our DFT code relaxed, mostly from a learned potential's proposal. Each element's binding energies are tied to one measured line, so the functionals' agreement on their size shows little, and it's their changes between members that test them. The runs have a frozen core, and on our test molecules r²SCAN's 2p shifts of Al, Si, P and S were on average 6 to 7% larger than all-electron PySCF's, by up to 0.6 eV, and some metals' were off by as large a share or more. A small shift whose initial- and final-state parts nearly cancel can be off by a larger one. A member with unlike atoms of an element gives the sort that its note names. Unless the quantity names an element, that atom can be of another element from one member to the next, as the one that binds comes first. Outside metals each face has its own zero, its vacuum level, so a change of binding energy between faces includes that of their potentials, and spectra wouldn't show it as it stands. Members can differ in their site and coverage, and their own records have the known errors."], "members": [{"member": "Br", "note": "1s of O in Br2HOTi, bonded to H and Ti, and to Ti of the surface; its sort is unchecked against measurements", "r²SCAN": 537.29, "HSE06": 537.39, "PBEsol": 537.24}, {"member": "Cl", "note": "1s of O in Cl2HOTi, bonded to H and Ti, and to Ti of the surface; its own record has a doubt; its sort is unchecked against measurements", "r²SCAN": 537.36, "HSE06": 537.46, "PBEsol": 537.3}, {"member": "F", "note": "1s of O in F2HOTi, bonded to H and Ti, and to Ti of the surface; its sort is unchecked against measurements", "r²SCAN": 536.73, "HSE06": 536.81, "PBEsol": 536.7}, {"member": "I", "note": "1s of O in HI2OTi, bonded to H and Ti, and to Ti of the surface; its sort is unchecked against measurements", "r²SCAN": 536.46, "HSE06": 536.54, "PBEsol": 536.46}, {"member": "NMe₂", "note": "1s of O in C4H13N2OTi, bonded to H and Ti; its sort is unchecked against measurements", "r²SCAN": 536.91, "HSE06": 536.89, "PBEsol": 536.92}, {"member": "OEt", "note": "1s of O in C4H11O3Ti, bonded to C and Ti, and to Ti of the surface; its sort is unchecked against measurements", "r²SCAN": 537.0, "HSE06": 537.07, "PBEsol": 537.05}, {"member": "OMe", "note": "1s of O in C2H7O3Ti, bonded to C and Ti, and to Ti of the surface; its sort is unchecked against measurements", "r²SCAN": 537.24, "HSE06": 537.32, "PBEsol": 537.28}, {"member": "OiPr", "note": "1s of O in C6H15O3Ti, bonded to C and Ti, and to Ti of the surface; its own record has a doubt; its sort is unchecked against measurements", "r²SCAN": 536.74, "HSE06": 536.82, "PBEsol": 536.8}, {"member": "OtBu", "note": "1s of O in C8H19O3Ti, bonded to H and Ti, and to Ti of the surface; its sort is unchecked against measurements", "r²SCAN": 536.91, "HSE06": 537.0, "PBEsol": 536.82}], "agreement": {"margin": 0.1, "all methods": {"on_each_member's_sign": {"agree": 9, "disagree": 0}, "on_each_pair's_order": {"agree": 26, "disagree": 0, "too_close_to_tell": 10}}, "HSE06 against r²SCAN": {"on_each_member's_sign": {"agree": 9, "disagree": 0}, "on_each_pair's_order": {"agree": 28, "disagree": 0, "too_close_to_tell": 8}, "mean_difference": 0.0733, "mean_absolute_difference_as_percent_of_the_mean_size": 0.0, "mean_absolute_difference_in_changes_between_members_as_percent_of_their_mean_size": 9.3}, "PBEsol against r²SCAN": {"on_each_member's_sign": {"agree": 9, "disagree": 0}, "on_each_pair's_order": {"agree": 28, "disagree": 0, "too_close_to_tell": 8}, "mean_difference": -0.00778, "mean_absolute_difference_as_percent_of_the_mean_size": 0.0, "mean_absolute_difference_in_changes_between_members_as_percent_of_their_mean_size": 18.1}}}, {"quantity": "shift from the substrate's own line, of a surface atom that the species has changed, in eV", "methods_and_checks": ["Plane-wave PAW DFT in VASP 6.6.1, as the difference of total energies with and without a core hole, corrected on a surface for the hole's periodic images. Each functional takes the same structure, which r²SCAN+rVV10 in our DFT code relaxed, mostly from a learned potential's proposal. Each element's binding energies are tied to one measured line, so the functionals' agreement on their size shows little, and it's their changes between members that test them. The runs have a frozen core, and on our test molecules r²SCAN's 2p shifts of Al, Si, P and S were on average 6 to 7% larger than all-electron PySCF's, by up to 0.6 eV, and some metals' were off by as large a share or more. A small shift whose initial- and final-state parts nearly cancel can be off by a larger one. A member with unlike atoms of an element gives the sort that its note names. Unless the quantity names an element, that atom can be of another element from one member to the next, as the one that binds comes first. Outside metals each face has its own zero, its vacuum level, so a change of binding energy between faces includes that of their potentials, and spectra wouldn't show it as it stands. Members can differ in their site and coverage, and their own records have the known errors."], "members": [{"member": "Br", "note": "2p3/2 of surface Ti bonded to 5 O, and to O of the species; its own record has a doubt; its sort is unchecked against measurements. Its energy was slow to settle, probably as electrons drifted into a level that the hole pulls down, so every functional's value may include some or all of that transfer.", "PBEsol": 0.06}, {"member": "Cl", "note": "2p3/2 of surface Ti bonded to 5 O, and to O of the species; its own record has a doubt; its sort is unchecked against measurements", "r²SCAN": 0.12, "HSE06": 0.11, "PBEsol": 0.11}, {"member": "F", "note": "1s of surface O bonded to Ti, and to Ti of the species; its sort is unchecked against measurements", "r²SCAN": 0.17, "HSE06": 0.12, "PBEsol": 0.19}, {"member": "I", "note": "1s of surface O bonded to Ti, and to Ti of the species; its sort is unchecked against measurements", "r²SCAN": 0.32, "HSE06": 0.27, "PBEsol": 0.32}, {"member": "NMe₂", "note": "1s of surface O bonded to Ti, and to Ti of the species; its sort is unchecked against measurements", "r²SCAN": -0.34, "HSE06": -0.42, "PBEsol": -0.29}, {"member": "OEt", "note": "1s of surface O bonded to Ti, and to Ti of the species; its sort is unchecked against measurements", "r²SCAN": -0.31, "HSE06": -0.36, "PBEsol": -0.27}, {"member": "OMe", "note": "1s of surface O bonded to 2 Ti, and to Ti of the species; its sort is unchecked against measurements", "r²SCAN": -0.36, "HSE06": -0.39, "PBEsol": -0.34}, {"member": "OiPr", "note": "1s of surface O bonded to Ti, and to Ti of the species; its own record has a doubt; its sort is unchecked against measurements", "r²SCAN": -0.23, "HSE06": -0.28, "PBEsol": -0.17}, {"member": "OtBu", "note": "1s of surface O bonded to Ti, and to Ti of the species; its sort is unchecked against measurements", "r²SCAN": -0.28, "HSE06": -0.34, "PBEsol": -0.24}]}, {"quantity": "C 1s binding energy from the clean face's vacuum level, in eV", "methods_and_checks": ["Plane-wave PAW DFT in VASP 6.6.1, as the difference of total energies with and without a core hole, corrected on a surface for the hole's periodic images. Each functional takes the same structure, which r²SCAN+rVV10 in our DFT code relaxed, mostly from a learned potential's proposal. Each element's binding energies are tied to one measured line, so the functionals' agreement on their size shows little, and it's their changes between members that test them. The runs have a frozen core, and on our test molecules r²SCAN's 2p shifts of Al, Si, P and S were on average 6 to 7% larger than all-electron PySCF's, by up to 0.6 eV, and some metals' were off by as large a share or more. A small shift whose initial- and final-state parts nearly cancel can be off by a larger one. A member with unlike atoms of an element gives the sort that its note names. Unless the quantity names an element, that atom can be of another element from one member to the next, as the one that binds comes first. Outside metals each face has its own zero, its vacuum level, so a change of binding energy between faces includes that of their potentials, and spectra wouldn't show it as it stands. Members can differ in their site and coverage, and their own records have the known errors."], "members": [{"member": "NMe₂", "note": "1s of C in C4H13N2OTi, bonded to 3 H and N; its sort is unchecked against measurements", "r²SCAN": 290.8, "HSE06": 290.82, "PBEsol": 290.79}, {"member": "OEt", "note": "1s of C in C4H11O3Ti, bonded to 2 H, O and C; its sort is unchecked against measurements", "r²SCAN": 291.53, "HSE06": 291.59, "PBEsol": 291.51}, {"member": "OMe", "note": "1s of C in C2H7O3Ti, bonded to 3 H and O; its sort is unchecked against measurements", "r²SCAN": 291.6, "HSE06": 291.66, "PBEsol": 291.53}, {"member": "OiPr", "note": "1s of C in C6H15O3Ti, bonded to H, O and 2 C; its own record has a doubt; its sort is unchecked against measurements", "r²SCAN": 291.55, "HSE06": 291.66, "PBEsol": 291.51}, {"member": "OtBu", "note": "1s of C in C8H19O3Ti, bonded to O and 3 C; its sort is unchecked against measurements", "r²SCAN": 291.91, "HSE06": 292.01, "PBEsol": 291.97}], "agreement": {"margin": 0.1, "all methods": {"on_each_member's_sign": {"agree": 5, "disagree": 0}, "on_each_pair's_order": {"agree": 7, "disagree": 0, "too_close_to_tell": 3}}, "HSE06 against r²SCAN": {"on_each_member's_sign": {"agree": 5, "disagree": 0}, "on_each_pair's_order": {"agree": 7, "disagree": 0, "too_close_to_tell": 3}, "mean_absolute_difference_as_percent_of_the_mean_size": 0.0, "mean_absolute_difference_in_changes_between_members_as_percent_of_their_mean_size": 9.6}, "PBEsol against r²SCAN": {"on_each_member's_sign": {"agree": 5, "disagree": 0}, "on_each_pair's_order": {"agree": 7, "disagree": 0, "too_close_to_tell": 3}, "mean_difference": -0.016, "mean_absolute_difference_as_percent_of_the_mean_size": 0.0, "mean_absolute_difference_in_changes_between_members_as_percent_of_their_mean_size": 12.7}}}]}